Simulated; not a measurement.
{"formula": "LaYbSe3", "space_group": "Cmcm", "property": "surface energy and work function", "of": {"face": "(0 1 1)", "termination": "Se, with Se at 0.31 Å, Se at 1.01 Å and La2Yb2 at 1.65 Å beneath it as cut"}, "method": {"name": "r²SCAN+rVV10 on a slab", "program": "dft", "known_error": "In our r²SCAN tests on four faces of Fe and Ni, work functions were 0.25 to 1.0 eV too low, and Fe's mean surface energy matched measurement; other magnets' are untested."}, "notes": ["The slab was started in the crystal's magnetic order, and no other was tried at the face.", "Its f electrons can settle in other orbitals than the crystal's, which isn't checked directly. In our tests that moved a metal's surface energy by about 0.1 J/m², and made an oxide's far too high.", "The surface stress is rough: in our test on one face of a metal, it went from 0.8 to 1.9 N/m with the mesh and the thickness.", "The moments are sizes, for each element's outermost atoms, however deep those lie. Each is within a sphere whose radius is about 0.4 of its atom's shortest bond, so a change in that bond at the face changes the value by that alone.", "The cut breaks 8.9 La–Se (3.11 to 3.42 Å) and 3.0 Yb–Se (2.73 Å) bonds per nm², for the two new faces together.", "The slab is bare and stoichiometric. A learned potential (PET-OMat) chose its cut and starting positions, from which r²SCAN+rVV10 relaxed it, with its middle held. A reconstruction may have been missed, and no other thickness was tried.", "The values leave out spin–orbit coupling.", "The remaining notes are on the crystal's structure and ground state.", "r²SCAN binds trivalent Yb too weakly, by about 0.6 eV for each Yb atom beyond its usual error, and divalent YbCl₂ by 0.4, in our tests against measurement. It also puts Yb's filled 4f levels too high, which narrows the gap of a compound of divalent Yb or closes it.", "r²SCAN+rVV10 can give a metal moments that are too large, or that the real one lacks, and can choose the wrong order."], "caution": "The crystal's structure or ground state is in some doubt; see the notes after the results.", "structure": {"cell": {"a": 4.095, "b": 13.018, "c": 10.036}, "sites": [["La", "4c", 0, 0.2524, 0.25], ["Yb", "4a", 0, 0, 0], ["Se", "4c", 0, 0.9178, 0.25], ["Se", "8f", 0, 0.3562, 0.5634]], "relaxed_in": "r²SCAN+rVV10", "starting_structure": "a measured one from the Crystallography Open Database", "slab": {"atoms": 60, "thickness_A": 11.9, "surface_cell": {"a": 8.19, "b": 16.94, "gamma": 104.0}}}, "values": {"surface_energy_J_per_m2": 0.69, "work_function_eV": 6.08, "tensile_surface_stress_averaged_over_directions_N_per_m": 0.9, "outer_atoms_move_out_from_slab_middle_A": {"Se": -0.24}, "moment_within_spheres_of_topmost_atoms_μB": {"Yb": 0.62}, "their_moment_within_spheres_in_the_crystal_μB": {"Yb": 0.65}}, "ground_state": {"method": "r²SCAN+rVV10", "program": "dft", "energy_above_hull_meV_per_atom": 34, "magnetic_order": "antiferromagnetic"}, "notes_on_the_results": {"notes": ["The remaining notes are on the crystal's structure and ground state.", "Learned potentials relaxed some other structures of this formula and put them higher, and DFT didn't calculate them, so one may still be lower.", "With an open 4f shell on Yb, the crystal may really have a gap: in our tests r²SCAN left none in NaYbS₂, to which HSE06 gave 2.2 eV.", "Spin–orbit coupling takes the ground state's density of states at the Fermi level from 0.30 to 0.41 per eV per atom."]}, "run_times": {"this_property": ["The learned potential PET-OMat, first guess at the structure, which DFT may not use (20 atoms): 9 s on 4 vCPUs (AMD EPYC).", "The learned potential PET-OMat, screening and relaxations of candidate slabs, 3 runs (at most 96 atoms): from 55 s (1 face) to 3.0 min (12 faces) on 16 vCPUs, summing to 5.2 min.", "r²SCAN+rVV10 relaxation in a fixed cell, 5 runs (spin-polarised, cell with vacuum): from 3.7 min (40 atoms, 30 k-points, 6 steps) to 20 min (40 atoms, 30 k-points, 19 steps) on 16 vCPUs (AMD EPYC), summing to 61 min.", "r²SCAN+rVV10 single point, 7 runs (spin-polarised): from 93 s (20 atoms, 392 k-points) to 6.6 min (40 atoms, 56 k-points, cell with vacuum) on 16 vCPUs (AMD EPYC), summing to 27 min.", "Together these used 25 vCPU-hours.", "These runs were for 4 cuts of its faces together."]}}